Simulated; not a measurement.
{"formula": "BaDy2CuO5", "space_group": "Pnma", "property": "magnetic order and moments", "units": {"net spin moment": "μB per formula unit", "spin moment of Cu": "μB"}, "notes": ["An atom's calculated moment is the spin within a sphere whose radius is about 0.4 of its shortest bond. That isn't what is measured: in an ionic crystal it leaves out part of the ion's spin, a tenth in one test. So no difference from a measured moment is worked out.", "The measured volume is a single paper's, mostly at room temperature, and other papers' can differ from it by 1 or 2%.", "A ground state's magnetic order is among collinear orders.", "A ground state's net spin moment is of the spins alone.", "A ground state's spin moment of Cu is of the spin within an atomic sphere.", "A hybrid's magnetic order is among a few collinear orders from r²SCAN's search.", "The starting structure is a measured one from the Crystallography Open Database, with 36 atoms in the primitive cell.", "Our PAW files hold the 4f electrons of Dy in the core, as those of a trivalent ion, so its 4f moments and levels are left out unless a method treats that shell by name.", "The ground states with a U are in r²SCAN+U (U = 3 eV on Cu).", "Each ground state has the lowest of a few collinear magnetic orders, which needn't be the real crystal's.", "A method without structure_from relaxed the crystal itself. Its time sums all of its runs on this crystal, with any search of magnetic orders. A method with structure_from starts from that ground state, whose runs its time leaves out, and so does one with relaxed_again_from, which then relaxes the crystal by its own method. Runs on elements and free atoms, which many crystals share, are mostly left out too. Machines differ, so like runs' times can differ severalfold. K-points are counted before symmetry."], "calculated": {"the local density approximation": [{"method": "LDA", "program": "dft", "qualified_as": {"net spin moment": "in its own antiferromagnetic order"}, "values": {"magnetic order": "antiferromagnetic", "net spin moment": 0.0, "spin moment of Cu": 0.51}, "volume_above_measured_percent": -6.4, "vCPU_hours": 13, "longest_run": "LDA relaxation (36 atoms, 80 k-points, spin-polarised, 7 steps): 7.5 min on 16 vCPUs (Intel Xeon)"}], "GGAs": [{"method": "BLYP", "program": "dft", "qualified_as": {"net spin moment": "in its own antiferromagnetic order"}, "values": {"magnetic order": "antiferromagnetic", "net spin moment": 0.0, "spin moment of Cu": 0.53}, "volume_above_measured_percent": 5.8, "vCPU_hours": 8.6, "longest_run": "BLYP single point with band energies (72 atoms, 45 k-points, bands at 48 k-points, spin-polarised): 9.8 min on 16 vCPUs (Intel Xeon)"}, {"method": "PBE", "program": "dft", "qualified_as": {"net spin moment": "in its own antiferromagnetic order"}, "values": {"magnetic order": "antiferromagnetic", "net spin moment": 0.0, "spin moment of Cu": 0.54}, "volume_above_measured_percent": 1.4, "vCPU_hours": 10, "longest_run": "PBE single point with band energies (72 atoms, 48 k-points, bands at 45 k-points, spin-polarised): 8.8 min on 16 vCPUs (Intel Xeon)"}, {"method": "PBEsol", "program": "dft", "qualified_as": {"net spin moment": "in its own antiferromagnetic order"}, "values": {"magnetic order": "antiferromagnetic", "net spin moment": 0.0, "spin moment of Cu": 0.53}, "volume_above_measured_percent": -3.3, "vCPU_hours": 15, "longest_run": "PBEsol single point (72 atoms, 108 k-points, spin-polarised): 14 min on 16 vCPUs (Intel Xeon)"}, {"method": "revPBE", "program": "dft", "qualified_as": {"net spin moment": "in its own antiferromagnetic order"}, "values": {"magnetic order": "antiferromagnetic", "net spin moment": 0.0, "spin moment of Cu": 0.54}, "volume_above_measured_percent": 4.0, "vCPU_hours": 9.4, "longest_run": "revPBE single point with band energies (72 atoms, 45 k-points, bands at 48 k-points, spin-polarised): 7.7 min on 16 vCPUs (AMD EPYC)"}, {"method": "RPBE", "program": "dft", "qualified_as": {"net spin moment": "in its own antiferromagnetic order"}, "values": {"magnetic order": "antiferromagnetic", "net spin moment": 0.0, "spin moment of Cu": 0.54}, "volume_above_measured_percent": 5.0, "vCPU_hours": 9.7, "longest_run": "RPBE single point with band energies (72 atoms, 45 k-points, bands at 39 k-points, spin-polarised): 9.1 min on 16 vCPUs (Intel Xeon)"}], "GGAs with dispersion forces": [{"method": "PBE+D3", "program": "dft", "qualified_as": {"net spin moment": "in its own antiferromagnetic order"}, "values": {"magnetic order": "antiferromagnetic", "net spin moment": 0.0, "spin moment of Cu": 0.54}, "volume_above_measured_percent": -1.2, "vCPU_hours": 11, "longest_run": "PBE+D3 single point with band energies (72 atoms, 48 k-points, bands at 45 k-points, spin-polarised): 11 min on 16 vCPUs (Intel Xeon)"}, {"method": "revPBE+D3", "program": "dft", "qualified_as": {"net spin moment": "in its own antiferromagnetic order"}, "values": {"magnetic order": "antiferromagnetic", "net spin moment": 0.0, "spin moment of Cu": 0.55}, "volume_above_measured_percent": -1.1, "vCPU_hours": 10.0, "longest_run": "revPBE+D3 single point with band energies (72 atoms, 48 k-points, bands at 47 k-points, spin-polarised): 11 min on 16 vCPUs (Intel Xeon)"}], "meta-GGAs": [{"method": "r²SCAN", "program": "dft", "qualified_as": {"net spin moment": "in its own antiferromagnetic order"}, "values": {"magnetic order": "antiferromagnetic", "net spin moment": 0.0, "spin moment of Cu": 0.63}, "volume_above_measured_percent": -1.4, "vCPU_hours": 7.6, "longest_run": "r²SCAN single point with band energies (72 atoms, 48 k-points, bands at 34 k-points, spin-polarised): 7.6 min on 16 vCPUs (Intel Xeon)"}, {"method": "r²SCAN+D3", "program": "dft", "qualified_as": {"net spin moment": "in its own antiferromagnetic order"}, "values": {"magnetic order": "antiferromagnetic", "net spin moment": 0.0, "spin moment of Cu": 0.63}, "volume_above_measured_percent": -2.5, "vCPU_hours": 7.4, "longest_run": "r²SCAN+D3 single point with band energies (72 atoms, 48 k-points, bands at 55 k-points, spin-polarised): 7.5 min on 16 vCPUs (Intel Xeon)"}, {"method": "r²SCAN+D4", "program": "dft", "qualified_as": {"net spin moment": "in its own antiferromagnetic order"}, "values": {"magnetic order": "antiferromagnetic", "net spin moment": 0.0, "spin moment of Cu": 0.63}, "volume_above_measured_percent": -2.1, "vCPU_hours": 6.5, "longest_run": "r²SCAN+D4 single point with band energies (72 atoms, 48 k-points, bands at 34 k-points, spin-polarised): 5.7 min on 16 vCPUs (Intel Xeon)"}, {"method": "r²SCAN+rVV10", "program": "dft", "qualified_as": {"net spin moment": "in its own antiferromagnetic order"}, "values": {"magnetic order": "antiferromagnetic", "net spin moment": 0.0, "spin moment of Cu": 0.63}, "volume_above_measured_percent": -2.6, "vCPU_hours": 6.9, "longest_run": "r²SCAN+rVV10 single point with band energies (72 atoms, 48 k-points, bands at 34 k-points, spin-polarised): 4.7 min on 16 vCPUs (Intel Xeon)"}], "functionals with a Hubbard U": [{"method": "r²SCAN+U", "program": "dft", "qualified_as": {"net spin moment": "in its own antiferromagnetic order"}, "values": {"magnetic order": "antiferromagnetic", "net spin moment": 0.0, "spin moment of Cu": 0.65}, "volume_above_measured_percent": -1.3, "vCPU_hours": 6.7, "longest_run": "r²SCAN+U single point with band energies (72 atoms, 48 k-points, bands at 43 k-points, spin-polarised): 3.9 min on 16 vCPUs (AMD EPYC)"}], "hybrid functionals": [{"method": "B3LYP", "program": "dft", "qualified_as": {"magnetic order": "its energy against the other sort of order wasn't established", "net spin moment": "in its own antiferromagnetic order"}, "values": {"magnetic order": "antiferromagnetic", "net spin moment": 0.0, "spin moment of Cu": 0.67}, "volume_above_measured_percent": 2.3, "vCPU_hours": 50, "longest_run": "B3LYP single point with band energies (72 atoms, 4 k-points, bands at 3 k-points, spin-polarised): 27 min on 32 vCPUs (Intel Xeon)"}, {"method": "HSE06", "program": "dft", "qualified_as": {"magnetic order": "its energy against the other sort of order wasn't established", "net spin moment": "in its own antiferromagnetic order"}, "values": {"magnetic order": "antiferromagnetic", "net spin moment": 0.0, "spin moment of Cu": 0.71}, "volume_above_measured_percent": -1.4, "vCPU_hours": 34, "longest_run": "HSE06 relaxation (72 atoms, 3 k-points, spin-polarised, 6 steps): 17 min on 32 vCPUs (AMD EPYC)"}, {"method": "HSE06+D3", "program": "dft", "qualified_as": {"magnetic order": "its energy against the other sort of order wasn't established", "net spin moment": "in its own antiferromagnetic order"}, "values": {"magnetic order": "antiferromagnetic", "net spin moment": 0.0, "spin moment of Cu": 0.71}, "volume_above_measured_percent": -4.7, "vCPU_hours": 44, "longest_run": "HSE06+D3 relaxation (72 atoms, 3 k-points, spin-polarised, 7 steps): 32 min on 32 vCPUs (Intel Xeon)"}, {"method": "HSEsol", "program": "dft", "qualified_as": {"magnetic order": "its energy against the other sort of order wasn't established", "net spin moment": "in its own antiferromagnetic order"}, "values": {"magnetic order": "antiferromagnetic", "net spin moment": 0.0, "spin moment of Cu": 0.7}, "volume_above_measured_percent": -4.4, "vCPU_hours": 48, "longest_run": "HSEsol relaxation (36 atoms, 6 k-points, spin-polarised, 7 steps): 39 min on 16 vCPUs (Intel Xeon)"}, {"method": "PBE0", "program": "dft", "qualified_as": {"magnetic order": "its energy against the other sort of order wasn't established", "net spin moment": "in its own antiferromagnetic order"}, "values": {"magnetic order": "antiferromagnetic", "net spin moment": 0.0, "spin moment of Cu": 0.71}, "volume_above_measured_percent": -1.4, "vCPU_hours": 47, "longest_run": "PBE0 relaxation (72 atoms, 3 k-points, spin-polarised, 6 steps): 28 min on 32 vCPUs (Intel Xeon)"}, {"method": "r²SCAN0", "program": "dft", "qualified_as": {"magnetic order": "its energy against the other sort of order wasn't established", "net spin moment": "in its own antiferromagnetic order"}, "values": {"magnetic order": "antiferromagnetic", "net spin moment": 0.0, "spin moment of Cu": 0.75}, "volume_above_measured_percent": -2.7, "vCPU_hours": 51, "longest_run": "r²SCAN0 relaxation (72 atoms, 3 k-points, spin-polarised, 7 steps): 38 min on 32 vCPUs (AMD EPYC)"}, {"method": "r²SCANh", "program": "dft", "qualified_as": {"magnetic order": "its energy against the other sort of order wasn't established", "net spin moment": "in its own antiferromagnetic order"}, "values": {"magnetic order": "antiferromagnetic", "net spin moment": 0.0, "spin moment of Cu": 0.68}, "volume_above_measured_percent": -1.9, "vCPU_hours": 41, "longest_run": "r²SCANh relaxation (72 atoms, 3 k-points, spin-polarised, 5 steps): 28 min on 32 vCPUs (Intel Xeon)"}]}}